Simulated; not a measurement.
{"formula": "ZnSn(SO4)2", "space_group": "R-3", "property": "band gap under pressure", "method": {"name": "r²SCAN, from cells of slightly less and more volume with the shape and atoms relaxed, at 0 K", "program": "dft", "known_error": "In our tests of r²SCAN on nine mostly stiff crystals without moments, the gap's dE/d ln V was on average 1.0 eV from the measured one and its dE/dP 7 meV per GPa, though a soft crystal's error per GPa can be many times that."}, "notes": ["The slopes leave out spin–orbit coupling, which can change them.", "The remaining notes are on the crystal's structure and ground state.", "The gap in r²SCAN is typically 20 to 30% too narrow, by our tests."], "structure": {"cell": {"a": 4.791, "c": 21.329}, "sites": [["Zn", "3a", 0, 0, 0], ["Sn", "3b", 0, 0, 0.5], ["S", "6c", 0, 0, 0.2534], ["O", "6c", 0, 0, 0.1835], ["O", "18f", 0.0079, 0.298, 0.7255]], "relaxed_in": "r²SCAN", "starting_structure": "a calculated one from the Alexandria database"}, "values": {"gap_slope_with_pressure_meV_per_GPa": 95.4, "gap_slope_with_log_volume_eV": -6.57, "least_direct_gap_slope_with_log_volume_eV": -9.26, "hydrostatic_bulk_modulus_GPa": 68.9}, "ground_state": {"method": "r²SCAN", "program": "dft", "energy_above_hull_meV_per_atom": 65, "band_gap_eV": 4.58, "band_gap_with_spin_orbit_eV": 4.5, "magnetic_order": "none"}, "notes_on_the_results": {"notes": ["With 2% less and more volume (steps of 0.02 in ln V), and the shape and atoms relaxed, the pressure changes by +1.46 and −1.30 GPa, which is a bulk modulus of 68.9 GPa. Each 1% of volume changes a by 0.22% and c by 0.56%.", "The r²SCAN gap changes by +126 meV when squeezed and by −136 meV when stretched, so dE/d ln V is −6.57 eV and dE/dP is 95.4 meV per GPa.", "The least direct gap changes by +185 meV when squeezed and by −185 meV when stretched, so its dE/d ln V is −9.26 eV and its dE/dP is 134.4 meV per GPa."]}, "run_times": {"this_property": ["r²SCAN relaxation in a fixed cell, 5 runs (12 atoms, 256 k-points): from 4 s (1 step) to 10 s (4 steps) on 16 vCPUs (AMD EPYC), summing to 38 s.", "r²SCAN single point with band energies, 3 runs (12 atoms, 81 k-points, bands at 52 k-points): 9 s each on 4 vCPUs (AMD EPYC), summing to 27 s.", "Together these used 12 vCPU-minutes."]}}